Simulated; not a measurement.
{"formula": "Cu2GeSe3", "space_group": "Cc", "property": "point defect", "of": {"defect": "interstitial Cu"}, "method": {"name": "HSE06 supercell at one k-point, with the atoms held where r²SCAN left them after a search in PBEsol, and corrected for its size", "program": "VASP 6.6.1, with our DFT code for the band gap and the permittivities, and pydefect 0.10.1 for the correction", "known_error": "This sort of defect wasn't checked systematically, but donors' levels deeper than 0.1 eV were 0.3 eV from measured ones on average, and anion vacancies' 0.5 eV; those tests had no host whose gap r²SCAN closes."}, "notes": ["Where Cu has a partly filled d or f shell, its levels are less sure, since its structures and spins are r²SCAN's, and a hybrid too can misplace such a shell.", "A shallow level's depth isn't the hybrid's own, since the model takes its mass and permittivity from the study in r²SCAN.", "The remaining notes are on the crystal's structure and ground state.", "r²SCAN puts Cu's and Ag's filled d levels too high, so such a compound's gap is typically 0.6 to 1.1 eV too narrow, and can close."], "caution": "Some of these results are doubtful; see the notes after them.", "values": {"host_band_gap_eV": 0.46, "stable_charges": [1, 0], "transition_levels": [{"charges": "+1/0", "above_valence_band_eV": 0.46, "below_conduction_band_eV": 0.0, "kind": "shallow donor"}]}, "structure": {"cell": {"a": 6.784, "b": 11.822, "c": 6.826, "beta": 109.16}, "sites": [["Cu", "4a", 0, 0.0842, 0], ["Cu", "4a", 0.0117, 0.2521, 0.5025], ["Ge", "4a", 0.0228, 0.4129, 0.0196], ["Se", "4a", 0.3798, 0.0847, 0.1314], ["Se", "4a", 0.3851, 0.2498, 0.6321], ["Se", "4a", 0.3931, 0.4151, 0.1281]], "relaxed_in": "r²SCAN", "starting_structure": "a measured one from the Crystallography Open Database"}, "ground_state": {"method": "r²SCAN", "program": "our DFT code", "energy_above_hull_meV_per_atom": 12, "magnetic_order": "none"}, "notes_on_the_results": {"notes": ["Charges from +3 to −1 were calculated, in a supercell of 48 atoms whose images lie 10.4 Å apart. There, at one mean-value k-point, away from Γ, VASP relaxed ten defect structures with PBEsol, and then, with r²SCAN, the best at each charge that the defect held. A relaxation stops, often at its first step in the second functional, once it is predicted to gain under 4 meV more in the first or 8 meV in the second, and that gain is counted. One that runs out of steps may have up to 50 meV left. The size correction (after Kumagai and Oba) uses a static permittivity of 14.4 to 19.3 by axis, from our DFT code's perturbation theory with r²SCAN. That functional gives this crystal a direct gap of only 0.12 eV, so the permittivity is a rough one, from a coarse k-mesh that avoids the points of high symmetry.", "VASP then ran HSE06 on two of the defect's structures and on the perfect cell, with the atoms held. Those are the states that were stable in r²SCAN or might become so, and the hybrid hasn't tested any other charge. The valence-band top is the perfect cell's highest level, moved by r²SCAN's step from its k-point to the true top, and the gap of 0.5 eV is HSE06's by our DFT code.", "As the Fermi level rises through the gap, the defect's charge goes from +1 to 0. (+1/0) is shallow: no deeper state of its electron was found, and a hydrogen-like model with a calculated band mass of 0.15 free-electron masses binds it by under 0.01 eV. No negative state was found to be stable in the gap.", "Counting from the valence-band top, the study from r²SCAN's energies, in the same gap, has (+1/0) shallow, under 0.01 eV from the conduction-band bottom by a hydrogen-like model.", "At a charge of +1, it has 3 Se at 2.39 to 2.46 Å and 3 Cu at 2.41 Å.", "In HSE06 some of the charge is in a band at a charge of 0, so that state is left out.", "These further numbers aren't settled. A state at a charge of 0 isn't counted, since some of the charge is in a band. If it is counted, then by HSE06's own states, at +1 and 0, (+1/0) lies 0.44 eV inside the conduction band. The energy of so spread an electron depends on the cell. At its one k-point, the perfect crystal's lowest empty level lies 0.71 eV above the conduction-band bottom, and the electron gains up to 0.13 eV by exchange with itself.", "Only its likeliest places were calculated, so a lower one may have been missed. With so narrow a gap in r²SCAN the bands are far from parabolic, so the band mass is rough, and so is a shallow level's depth. Only the nearest neighbours are listed, so longer bonds may be left out."]}, "run_times": {"this_property": ["Our DFT code, r²SCAN single point (12 atoms, 36 k-points): 11 s on 4 vCPUs (Intel Xeon 6975P-C).", "Our DFT code, HSE06 single point with band energies, 2 runs (12 atoms, 4×4×4 k-mesh): 3.0 min (bands at 4 k-points) and 3.8 min (bands at 5 k-points) on 16 vCPUs (AMD EPYC).", "Our DFT code, HSE06 single point (12 atoms, 4×4×4 k-mesh): 2.2 min on 16 vCPUs (AMD EPYC).", "Our DFT code, r²SCAN single point with band energies (12 atoms, 80 k-points, bands at 4 k-points): 23 s on 4 vCPUs (AMD EPYC).", "Our DFT code, r²SCAN DFPT permittivity and Born charges with their ground state (12 atoms, 36 k-points): 4.6 min on 16 vCPUs (AMD EPYC).", "Our DFT code, r²SCAN DFPT Γ-point phonons with their ground state (12 atoms, 36 k-points): 34 min on 16 vCPUs (AMD EPYC).", "pydefect, finite-size charge corrections, 11 runs: 2 to 3 s each on 4 vCPUs, summing to 28 s.", "Its runs, timed or not, include those on the perfect crystal, and the semilocal search for the defect's structures."]}}